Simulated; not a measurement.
{"formula": "NbVRhPt", "space_group": "Pmmm", "property": "Bader charges", "method": {"name": "r²SCAN, with Bader's analysis of the density", "program": "our DFT code", "known_error": "In our tests on over 100 crystals, our DFT code's and VASP's mean charges of an element differed by 0.01 e in the median, and by about 0.3 e at most, in perchlorates, where our DFT code's match a calculation with all the electrons."}, "notes": ["A Bader charge is not an oxidation state: in a salt it's usually smaller, and in an alloy it also counts how the atoms share the space.", "Our own script averages the atoms' charges, and gives any maximum of the density on a bond between two like atoms of a non-metal or metalloid to those atoms.", "Electrons between the atoms, as in an electride, count as an atom's unless the density has a maximum there.", "The values leave out spin–orbit coupling.", "The remaining notes are on the crystal's structure and ground state.", "r²SCAN can give a metal moments that are too large, or that the real one lacks, and can choose the wrong order."], "structure": {"cell": {"a": 3.875, "b": 3.893, "c": 3.962}, "sites": [["Nb", "1a", 0, 0, 0], ["V", "1d", 0.5, 0, 0.5], ["Rh", "1f", 0.5, 0.5, 0], ["Pt", "1g", 0, 0.5, 0.5]], "relaxed_in": "r²SCAN", "starting_structure": "a calculated one from the Alexandria database"}, "values": {"mean_charges_e": {"Nb": 1.19, "V": 1.03, "Rh": -0.83, "Pt": -1.39}, "mean_basin_volumes_Å3": {"Nb": 13.1, "V": 10.2, "Rh": 16.9, "Pt": 19.6}}, "ground_state": {"method": "r²SCAN", "program": "our DFT code", "energy_above_hull_meV_per_atom": 21, "magnetic_order": "antiferromagnetic"}, "run_times": {"this_property": ["Our DFT code, r²SCAN single point with Bader charges (16 atoms, 864 k-points, spin-polarised): 97 s on 16 vCPUs (AMD EPYC)."]}}